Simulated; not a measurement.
{"formula": "CaSnTe2", "space_group": "P4/mmm", "property": "refractive index and optical absorption", "method": {"name": "r²SCAN with spin–orbit coupling, by independent particles, with the shift that would give HSE06's gap without the coupling, and without excitons, local fields or phonons", "program": "dft"}, "notes": ["Optical spectrum by independent particles, in the DFT code with r²SCAN and spin–orbit coupling, on the structure that r²SCAN+rVV10 relaxed, without excitons, local fields or phonons. Each transition is smeared by 0.1 eV, which limits how well an onset is placed.", "The remaining notes are on the crystal's structure and ground state.", "The ground state's two gaps alone don't show whether spin–orbit coupling has inverted the bands.", "With spin–orbit coupling a gap in r²SCAN+rVV10 is usually too narrow, unless the bands are inverted, so it needn't be nearer the real one than the gap without."], "caution": "Some of these results are doubtful; see the notes after them.", "values": {"refractive_index_at_589_nm": null, "onset_of_direct_absorption_at_1_per_μm_eV": null}, "structure": {"cell": {"a": 4.489, "c": 6.36}, "sites": [["Ca", "1a", 0, 0, 0], ["Sn", "1d", 0.5, 0.5, 0.5], ["Te", "1b", 0, 0, 0.5], ["Te", "1c", 0.5, 0.5, 0]], "relaxed_in": "r²SCAN+rVV10", "starting_structure": "a calculated one from the Alexandria database"}, "ground_state": {"method": "r²SCAN+rVV10", "program": "dft", "energy_above_hull_meV_per_atom": 11, "magnetic_order": "none"}, "notes_on_the_results": {"notes": ["Since the unshifted direct gap with the coupling is so narrow, none of the figures in these notes is given as a value.", "Every transition is moved up by 0.10 eV, which without the coupling would make the least direct gap 0.50 eV, as in HSE06. The coupling narrows r²SCAN's least direct gap by 0.27 eV, to 0.13 eV, which the shift makes 0.23 eV. It narrows r²SCAN's band gap by 0.27 eV, and the same change turns the 0.50 eV in HSE06 into 0.23 eV.", "Averaged over polarisations, absorption reaches 1 per μm (10⁴ cm⁻¹) at 0.43 eV, which is 0.20 eV above the band gap of 0.23 eV, and 10 per μm at 1.02 eV. At 589 nm (2.10 eV) it is 95 per μm.", "Up to 7 eV, the mean ε₂ has peaks of 34 at 1.9 eV and 9.6 at 4.6 eV.", "With the ions held, the mean permittivity is 24.33 in the static limit, for a long-wave index of 4.93 and a birefringence of 0.427. At 589 nm the mean refractive index is 2.92 (3.15 across c and 2.48 along c), with a birefringence of 0.671. That photon's energy lies above the direct gap, so the index there is the real part of a complex one, and can change fast with the wavelength. The mean index doesn't rise from 656 nm to 486, where it is 4.63 and 2.66, so it has no Abbe number.", "Sunlight (AM1.5G) offers 69.0 mA/cm² above the band gap of 0.23 eV, of which a film 500 nm thick on a mirror, with no reflection at its front, absorbs 66.4. With only the radiative loss of a perfect absorber with that gap, the film's efficiency would be 2.3%.", "Without the coupling, by the same functional and shift, absorption would reach 1 per μm at 0.61 eV, which is 0.11 eV above its band gap of 0.50 eV; at 589 nm the absorption would be 93 per μm and the index 3.30; the film's efficiency would be 14.1%.", "With the coupling the unshifted direct gap is under 0.15 eV. In this sum one k-point at so narrow a gap stands for its whole cell of the mesh, or is missed, so the absorption near the edge and the permittivity can be out several times over.", "The remaining notes are on the crystal's structure and ground state.", "In r²SCAN+rVV10, a gap as narrow as this crystal's is often half the real one, or less."], "on_the_method": {"known_error": "Our tests don't cover a spectrum that fails its checks."}}, "run_times": {"this_property": ["r²SCAN single point, 2 runs (4 atoms): 6 s (64 k-points) and 9 s (294 k-points) on 4 vCPUs (AMD EPYC).", "r²SCAN single point with band energies, 3 runs (4 atoms, 245 k-points): from 6 s (bands at 4 k-points) to 11 s (bands at 102 k-points) on 4 vCPUs (AMD EPYC), summing to 24 s.", "HSE06 single point with band energies (4 atoms, 108 k-points, bands at 2 k-points): 13 s on 16 vCPUs (AMD EPYC).", "r²SCAN+SOC single point with band energies (4 atoms, 108 k-points, with a search for the band edges over many further k-points): 9 s on 16 vCPUs (AMD EPYC).", "r²SCAN+SOC ground state and band symmetries (4 atoms, 144 k-points): 16 s on 16 vCPUs (AMD EPYC).", "r²SCAN+SOC single point with independent-particle optics (4 atoms, 432 k-points, 27,648-point k-mesh for the optics, 56 empty bands): 9.5 min on 32 vCPUs (AMD EPYC).", "r²SCAN single point with independent-particle optics (4 atoms, 432 k-points, 27,648-point k-mesh for the optics, 28 empty bands): 2.1 min on 16 vCPUs (AMD EPYC).", "r²SCAN single point with independent-particle optics (4 atoms, 256 k-points, 28 empty bands): 5.1 min on 4 vCPUs (AMD EPYC).", "Together these used 6.2 vCPU-hours."]}}